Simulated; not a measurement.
{"formula": "AgAu2In2", "space_group": "Pmmn", "property": "relaxed structure and formation energy", "method": {"name": "r²SCAN", "program": "dft", "known_error": "On alloys and other crystals with few anions or none in our tests, it missed measured formation enthalpies by 0.05 eV per atom and volumes by 1.5% on average. Its competing phases and elements may have used any of our builds. Put on one zero, their energies agreed within 0.13 meV per atom in nine of ten, but about one magnetic run in fifty ended in another state."}, "notes": ["A learned potential took the relaxation's first steps, and DFT finished it. No distortion of lower symmetry was looked for, except any that an order of spins or orbitals brings, so the crystal may be unstable against one.", "The values with spin–orbit coupling rest on a further run, with no atom moved. All the others leave it out.", "The hull is built from a list of measured and predicted phases of these elements, in the same method. Most of those were relaxed by a learned potential and then loosely by DFT, which in a few left the potential's cell as it was.", "In our tests the cohesive energies of 22 transition metals missed by 0.4 eV per atom on average, and a compound carries its elements' errors in proportion.", "The states at the Fermi level are averaged over about 0.1 eV.", "A label such as Au1 counts that element's sites, in the structure's order.", "The formation energy is relative to fcc Ag, fcc Au and tetragonal In.", "Our list of phases has no other structure of this formula, so none was compared."], "structure": {"origin_choice": 2, "cell": {"a": 4.566, "b": 4.646, "c": 9.937}, "sites": [["Ag", "2a", 0.25, 0.25, 0.1768], ["Au", "2b", 0.25, 0.75, 0.3415], ["Au", "2b", 0.25, 0.75, 0.9968], ["In", "2a", 0.25, 0.25, 0.4901], ["In", "2a", 0.25, 0.25, 0.826]], "relaxed_in": "r²SCAN", "before_relaxation": {"source": "a calculated one from the Alexandria database", "space_group": "Pmmn", "origin_choice": 2, "cell": {"a": 4.694, "b": 4.768, "c": 9.768}, "sites": [["Ag", "2a", 0.25, 0.25, 0.1754], ["Au", "2b", 0.25, 0.75, 0.3399], ["Au", "2b", 0.25, 0.75, 0.9973], ["In", "2a", 0.25, 0.25, 0.4902], ["In", "2a", 0.25, 0.25, 0.8268]]}}, "values": {"formation_energy_eV_per_atom": -0.196, "energy_above_hull_meV_per_atom": 31, "cohesive_energy_eV_per_atom": 3.1, "band_gap_eV": 0.0, "states_at_fermi_level_per_eV_per_atom": 0.3, "unenhanced_sommerfeld_coefficient_mJ_per_K2_per_mol_of_atoms": 0.71, "density_g_per_cm3": 11.52, "volume_Å3_per_atom": 21.08, "magnetic_order": "none", "formation_energy_with_spin_orbit_eV_per_atom": -0.202, "band_gap_with_spin_orbit_eV": 0.0, "states_at_fermi_level_with_spin_orbit_per_eV_per_atom": 0.31, "dimensions_of_bonding": 3, "is_polar": false, "nearest_neighbours_Å": {"Au–In": 2.75, "Ag–Au": 2.84}, "neighbours": {"Ag": "6 Au (2 at 2.84, 2 at 2.86 and 2 at 2.93 Å) and 5 In (1 at 3.11 and 4 at 3.26 Å)", "Au1": "6 In (2 at 2.75 and 4 at 2.83 Å) and 2 Ag at 2.84 Å", "Au2": "4 Ag (2 at 2.86 and 2 at 2.93 Å), 4 In at 2.88 Å and 4 Au at 3.26 Å", "In1": "4 Au (2 at 2.75 and 2 at 2.83 Å), 1 Ag at 3.11 Å and 5 In (4 at 3.26 and 1 at 3.34 Å)", "In2": "6 Au (2 at 2.83 and 4 at 2.88 Å), 4 Ag at 3.26 Å and 1 In at 3.34 Å"}, "lowest_mixture_of_other_formulas": [{"formula": "AuIn", "space_group": "Cmcm", "share_of_atoms": 0.533, "formation_energy_eV_per_atom": -0.28, "structure_is_from": "our own calculations"}, {"formula": "Ag3Au", "space_group": "Pm-3m", "share_of_atoms": 0.267, "formation_energy_eV_per_atom": -0.059, "structure_is_from": "the Materials Project"}, {"formula": "AuIn2", "space_group": "Fm-3m", "share_of_atoms": 0.2, "formation_energy_eV_per_atom": -0.312, "structure_is_from": "the Materials Project"}], "energy_above_that_mixture_meV_per_atom": 31}, "notes_on_the_results": {"notes": ["The relaxed crystal is itself among the listed phases, one from Alexandria.", "No lower state came from starting with parallel spins."]}, "run_times": {"relaxation_and_ground_state": ["The learned potential PET-MAD, first guess at the structure, which DFT may not use (10 atoms): 12 s on 4 vCPUs (AMD EPYC).", "r²SCAN single point, 5 runs (10 atoms): from 12 s (48 k-points, spin-polarised) to 27 s (432 k-points) on 4 vCPUs (AMD EPYC), summing to 86 s.", "r²SCAN relaxation, 2 runs (10 atoms): 11 s (180 k-points, 6 steps) and 17 s (432 k-points, 5 steps) on 16 vCPUs (AMD EPYC).", "r²SCAN single point with band energies (10 atoms, 216 k-points, bands at 207 k-points): 12 s on 16 vCPUs (AMD EPYC).", "r²SCAN single point with density of states (10 atoms, 147 k-points, 1,176-point k-mesh for the density of states): 9 s on 16 vCPUs (AMD EPYC).", "r²SCAN+SOC single point with density of states (10 atoms, 147 k-points, 1,176-point k-mesh for the density of states): 50 s on 16 vCPUs (AMD EPYC).", "Together these used 33 vCPU-minutes."]}}